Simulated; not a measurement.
{"formula": "Sr2Pt4InSb3", "space_group": "P-4m2", "property": "orbital make-up of the electronic states", "method": {"name": "r²SCAN, with Löwdin's projections of the states", "program": "our DFT code", "known_error": "In our tests on 61 crystals, our DFT code and VASP agreed within 0.05 eV on a centre and 1 point on a share nine times in ten, but another choice of orbitals often changes a share by 10 to 60% of itself, and typically moves a centre by 0.1 eV, or by 0.3 for an early metal's d and 0.7 for a metal's p."}, "notes": ["Our DFT code projects the states on free atoms' orbitals, made orthogonal by Löwdin's method, and our own script averages over energy, so counts and shares are approximate.", "A shell's centre is the mean energy of the middle 80% of its filled states, over all its element's atoms, and its marks are the means around their 10% and 90% points. Its count includes its share of the bonds, so a formally empty shell has one too.", "Energies are from the Fermi level, and states are counted down to −12 eV, or −17 for In 5s, In 5p, Sb 5s and Sb 5p. A shell may have gaps between its marks, so its centre is a mean and needn't be a level. Weight in a distant band can pull a mark far out, and the centre too.", "Densities of states are of both spins, and are converged to about 5%, except beside narrow peaks and in dips. Those at the Fermi level are averaged over about 0.1 eV, so beside a steep edge they take in its tail.", "The rest of the states lies in shells that aren't named, such as most elements' outer s, or in no orbital, as between the atoms. Most metals' empty p shells aren't projected on, so their neighbours' counts and shares take in part of that weight.", "The empty d shell of Sr is projected on for the shares, and not for the counts.", "The d shell of Sr is wide enough to take in part of the neighbours' states, so its weight at the Fermi level can be too high.", "These states are calculated without spin–orbit coupling, which would split In 5p, Pt 5d and Sb 5p."], "values": {"filled_shells": {"Pt 5d": {"electrons_per_atom": 9.2, "centre_eV": -3.51, "lower_mark_eV": -5.2, "upper_mark_eV": -1.7}, "In 5s": {"electrons_per_atom": 1.3, "centre_eV": -5.98, "lower_mark_eV": -8.4, "upper_mark_eV": -1.4}, "In 5p": {"electrons_per_atom": 2.2, "centre_eV": -3.33, "lower_mark_eV": null, "upper_mark_eV": -0.4}, "Sb 5s": {"electrons_per_atom": 1.6, "centre_eV": -10.17, "lower_mark_eV": -11.3, "upper_mark_eV": -3.5}, "Sb 5p": {"electrons_per_atom": 3.6, "centre_eV": -3.96, "lower_mark_eV": -6.3, "upper_mark_eV": -0.7}}, "states_at_the_fermi_level_per_eV_per_atom": 0.49, "mean_states_per_eV_per_atom_in_ranges_from_the_fermi_level": {"−1.5 to 0 eV": 0.51, "−0.3 to 0 eV": 0.46, "0 to 0.3 eV": 0.45, "0 to 1.5 eV": 0.36}, "shares_at_the_fermi_level_percent": {"Pt 5d": 30, "Sb 5p": 28, "Sr 4d": 18, "In 5p": 10, "Sb 5s": 4, "In 5s": 2, "the rest": 9}, "states_at_the_fermi_level_per_eV_per_atom_of_its_element": {"Sr 4d": 0.45, "Pt 5d": 0.36, "In 5s": 0.095, "In 5p": 0.47, "Sb 5s": 0.062, "Sb 5p": 0.46}}, "structure": {"cell": {"a": 4.648, "c": 10.713}, "sites": [["Sr", "2g", 0, 0.5, 0.2416], ["Pt", "1a", 0, 0, 0], ["Pt", "1b", 0.5, 0.5, 0], ["Pt", "2g", 0, 0.5, 0.6287], ["In", "1c", 0.5, 0.5, 0.5], ["Sb", "1d", 0, 0, 0.5], ["Sb", "2g", 0, 0.5, 0.874]], "relaxed_in": "r²SCAN", "starting_structure": "a calculated one from the Alexandria database"}, "ground_state": {"method": "r²SCAN", "program": "our DFT code", "energy_above_hull_meV_per_atom": 18, "magnetic_order": "none"}, "notes_on_the_results": {"notes": ["Part of In 5p lies far down, among the s bands, which pull its lower mark down to −8.7 eV, so that isn't given as a value.", "Within 1.5 eV of the Fermi level the density of states, per eV and atom and averaged over about 0.1 eV, is highest (0.77) at −1.05 eV. Within 1.5 eV of the Fermi level it is lowest (0.28) at +1.20 eV."]}, "run_times": {"this_property": ["Our DFT code, r²SCAN single point with density of states, 2 runs (10 atoms, 256 k-points, 1,176-point k-mesh for the density of states): 37 to 53 s each on 16 vCPUs (AMD EPYC).", "Of these, the runs added for the analysis of the shells (methods run: r²SCAN) used 14 vCPU-minutes.", "Of these, the runs added for the analysis of the Fermi level (methods run: r²SCAN) used 9.9 vCPU-minutes.", "A calculation may also rest on runs that weren't added for it."]}}